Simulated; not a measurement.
{"material": "amorphous Si₇₅Na₁₄Ti₁₁ oxide", "family": "silicate glasses and oxynitrides", "design": {"base": "Si", "second": "Ti", "second_percent": 11, "third": "Na", "third_percent": 14, "fourth": null, "fourth_percent": 0, "nitrogen": 0}, "nominal_atomic_percent": {"Na": 5.02, "O": 64.16, "Si": 26.88, "Ti": 3.94}, "method": "One cell of this glass, which learned potentials quenched from the melt and DFT then relaxed. One cell's values scatter about the glass's. Springs kept the hot anions from pairing. So fast a quench leaves more disorder than a real glass has, and the composition may really crystallise or unmix. VASP then calculated the cells in r²SCAN+rVV10 at one k-point, without spin. A cell counts as relaxed if no force is over 0.15 eV/Å. A learned potential proposes how the ions follow a strain or a field, and directions in which it slides are pinned. That can leave one cell's modulus a fifth too high. The moduli are Voigt's averages, an upper bound. Neighbours are counted within 1.32 times the cation's usual distance to its three nearest anions, and their means are over the cations. The mean bond length averages each kind of bond's median. The formation energy is from the elements' crystals and molecules, whose runs had their own cutoff and k-meshes, with no correction. The electrons' responses are plain r²SCAN's. The spectrum is of independent electrons on a finer mesh, with the empty bands raised by HSE06's shift. Tauc's line is fitted where α is 30,000 to 100,000 per cm, and no gap is given where it ends well below the cells' lowest transitions. The index is at 633 nm, from ε∞ in a finite field, with that spectrum's dispersion.", "check_against_measurements": {"summary": "Against measurements on dense films and bulk glasses of oxides and oxynitrides, this method's mean error, and its root-mean-square error in a change, were: density 1% low and 5% (45 cases); Young's modulus 18% low and 21% (29 cases); index 1% high and 3% (34 cases); dielectric constant κ 3% low and 37% (76 cases); Tauc gap 13% low and 23% (31 cases, and 1 with no value). Over amorphous materials of all sorts, they were 1% high and 2% for 50 bond lengths, and 1% high and 13% for 53 coordination numbers. No formation energy or thermal conductivity was compared.", "properties": {"density": {"bar": "met", "least_change_taken_as_resolved": "12%"}, "Young's modulus": {"bar": "missed, with an error in a change of 21% (23% among films), against a bar of 11% and 64% for predicting no change", "least_change_taken_as_resolved": "26%"}, "refractive index": {"bar": "missed, with an error in a change of 4.1% among films, against a bar of 3.5% and 19% for predicting no change", "least_change_taken_as_resolved": "7%"}, "dielectric constant κ": {"bar": "missed, with an error in a change of 37% (45% among films), against a bar of 15% and 90% for predicting no change", "least_change_taken_as_resolved": "57%"}, "Tauc gap": {"bar": "missed, with an error in a change of 23%, against a bar of 9% and 39% for predicting no change", "least_change_taken_as_resolved": "26%"}, "mean bond length": {"bar": "missed, with an error in a change of 2.7% among films, against a bar of 2% and 22% for predicting no change", "least_change_taken_as_resolved": "4%"}, "mean coordination number": {"bar": "missed, with an error in a change of 13% (15% among films), against a bar of 10% and 69% for predicting no change", "least_change_taken_as_resolved": "17%"}}}, "atoms_in_the_cell": {"Na": 4, "O": 64, "Si": 27, "Ti": 4}, "density_g_per_cm3": 2.291, "youngs_modulus_gpa": 62.685, "mean_coordination": 4.171, "mean_bond_length_angstrom": 1.764, "formation_energy_ev_per_atom": -2.958, "static_dielectric_constant": 4.717, "refractive_index": 1.53, "tauc_gap_ev": 4.97, "bulk_modulus_gpa": 37.306, "shear_modulus_gpa": 25.692, "electronic_dielectric_constant": 2.301, "hse06_gap_between_levels_at_gamma_ev": 4.673, "failures": [], "structure_from_the_learned_potential": {"cubic_cell_side_angstrom": 11.436, "positions_angstrom": {"Na": [[11.065, 2.265, 4.203], [6.799, 5.293, 7.502], [9.906, 3.547, 9.411], [4.076, 6.267, 6.322]], "O": [[0.832, 6.922, 10.071], [11.058, 3.84, 6.137], [2.704, 3.521, 0.608], [11.131, 6.263, 3.419], [5.328, 8.844, 8.258], [9.051, 9.58, 0.061], [9.892, 6.184, 5.745], [1.909, 9.884, 5.744], [4.486, 10.548, 1.338], [7.525, 4.453, 2.841], [8.667, 6.85, 3.463], [4.426, 1.816, 1.538], [8.586, 10.396, 4.456], [6.418, 9.157, 0.199], [4.437, 2.049, 8.386], [2.888, 3.75, 9.54], [4.029, 9.321, 10.519], [7.276, 9.791, 6.686], [2.664, 5.668, 2.702], [9.03, 0.588, 1.093], [9.918, 5.78, 10.573], [5.318, 3.319, 11.164], [1.285, 5.902, 7.715], [8.01, 6.223, 0.953], [2.343, 3.182, 7.162], [2.183, 0.375, 1.084], [4.314, 7.827, 1.212], [6.393, 8.912, 4.329], [8.931, 2.249, 3.226], [7.419, 5.05, 10.062], [10.219, 10.01, 2.371], [5.794, 11.375, 8.224], [11.28, 11.045, 0.142], [0.602, 11.182, 7.208], [7.566, 9.899, 9.325], [8.007, 7.57, 10.189], [6.498, 2.561, 4.215], [6.261, 0.006, 4.87], [8.469, 2.934, 0.052], [6.279, 6.718, 2.886], [2.131, 5.074, 5.138], [7.007, 2.165, 9.189], [1.216, 1.812, 10.602], [2.974, 3.031, 3.719], [4.304, 7.187, 4.096], [10.007, 4.25, 1.794], [0.749, 4.013, 3.061], [2.926, 10.07, 8.259], [9.021, 4.589, 7.723], [4.605, 4.611, 7.646], [11.34, 1.855, 1.441], [10.399, 8.509, 4.571], [3.374, 0.372, 3.377], [8.624, 3.924, 5.181], [4.309, 1.638, 5.447], [0.852, 8.52, 7.925], [3.105, 7.521, 8.753], [0.541, 4.269, 10.475], [6.326, 6.575, 5.705], [4.795, 4.648, 1.832], [0.413, 5.942, 1.021], [1.649, 1.171, 5.109], [6.555, 1.917, 6.707], [11.104, 11.072, 4.608]], "Si": [[5.909, 7.365, 4.433], [1.585, 9.859, 7.385], [10.055, 9.971, 3.971], [8.351, 6.138, 10.813], [7.132, 10.11, 5.097], [5.936, 1.538, 8.155], [11.245, 5.114, 2.289], [1.504, 7.2, 8.634], [9.871, 10.678, 0.917], [10.019, 6.953, 4.341], [3.875, 8.949, 8.972], [3.673, 3.462, 8.142], [3.087, 1.572, 4.414], [0.948, 11.213, 5.581], [9.592, 4.651, 6.279], [2.195, 4.458, 3.638], [0.065, 5.772, 10.905], [7.894, 3.304, 3.901], [4.302, 3.359, 0.991], [5.917, 1.518, 5.286], [7.745, 9.077, 10.702], [6.522, 9.955, 8.099], [3.642, 0.415, 1.779], [7.696, 6.003, 2.501], [1.864, 3.313, 10.667], [0.791, 0.897, 0.464], [4.818, 9.194, 0.499]], "Ti": [[1.266, 4.478, 6.604], [4.292, 6.409, 2.387], [9.532, 2.365, 1.478], [6.994, 3.337, 10.558]]}}, "structure_relaxed_by_dft": {"cubic_cell_side_angstrom": 11.439, "positions_angstrom": {"Na": [[11.041, 2.289, 4.179], [6.8, 5.329, 7.545], [9.853, 3.507, 9.399], [4.097, 6.167, 6.24]], "O": [[0.771, 6.905, 10.045], [11.087, 3.857, 6.123], [2.694, 3.557, 0.599], [11.171, 6.278, 3.42], [5.361, 8.792, 8.31], [9.076, 9.578, 0.072], [9.884, 6.179, 5.713], [1.921, 9.9, 5.708], [4.511, 10.592, 1.342], [7.489, 4.428, 2.862], [8.694, 6.816, 3.403], [4.446, 1.853, 1.504], [8.561, 10.426, 4.497], [6.439, 9.196, 0.193], [4.438, 2.035, 8.424], [2.854, 3.739, 9.517], [4.039, 9.381, 10.53], [7.231, 9.804, 6.695], [2.661, 5.69, 2.675], [9.033, 0.627, 0.992], [9.884, 5.732, 10.574], [5.279, 3.388, 11.12], [1.339, 5.903, 7.706], [7.949, 6.138, 0.919], [2.372, 3.168, 7.13], [2.184, 0.419, 1.165], [4.341, 7.87, 1.213], [6.396, 8.9, 4.333], [8.875, 2.192, 3.197], [7.389, 5.057, 9.987], [10.169, 10.089, 2.396], [5.768, 11.337, 8.318], [11.315, 11.043, 0.183], [0.657, 11.201, 7.214], [7.616, 9.888, 9.318], [8.013, 7.568, 10.214], [6.487, 2.561, 4.28], [6.203, 11.435, 4.877], [8.438, 3.017, 0.067], [6.288, 6.72, 2.872], [2.162, 5.084, 5.133], [7.012, 2.119, 9.244], [1.231, 1.796, 10.632], [3.013, 3.06, 3.714], [4.316, 7.167, 4.088], [9.987, 4.25, 1.871], [0.77, 4.016, 3.061], [2.987, 10.044, 8.21], [9.021, 4.582, 7.7], [4.631, 4.591, 7.66], [11.321, 1.878, 1.455], [10.361, 8.521, 4.547], [3.465, 0.422, 3.401], [8.687, 3.879, 5.148], [4.295, 1.67, 5.509], [0.892, 8.523, 7.902], [3.102, 7.518, 8.849], [0.512, 4.242, 10.462], [6.352, 6.532, 5.677], [4.805, 4.671, 1.833], [0.388, 5.915, 1.002], [1.648, 1.189, 5.073], [6.565, 1.838, 6.761], [11.086, 11.086, 4.645]], "Si": [[5.926, 7.347, 4.421], [1.629, 9.861, 7.358], [10.026, 10.004, 3.995], [8.321, 6.111, 10.791], [7.098, 10.118, 5.106], [5.93, 1.493, 8.212], [11.255, 5.113, 2.299], [1.511, 7.201, 8.642], [9.877, 10.704, 0.911], [10.024, 6.956, 4.312], [3.896, 8.94, 8.999], [3.68, 3.447, 8.144], [3.108, 1.608, 4.432], [0.958, 11.236, 5.577], [9.608, 4.648, 6.259], [2.215, 4.478, 3.627], [0.03, 5.745, 10.89], [7.883, 3.274, 3.905], [4.294, 3.397, 0.973], [5.899, 1.505, 5.334], [7.771, 9.085, 10.71], [6.524, 9.934, 8.134], [3.672, 0.454, 1.796], [7.686, 5.966, 2.483], [1.853, 3.308, 10.665], [0.797, 0.911, 0.507], [4.839, 9.242, 0.499]], "Ti": [[1.294, 4.476, 6.599], [4.29, 6.435, 2.366], [9.501, 2.379, 1.466], [6.967, 3.361, 10.549]]}}, "run_times": ["melt and quench on the learned potential PET-MAD-S 1.6 (with VASP's single points, to correct its pressure), 6 runs (99 to 102 atoms): 6,719 to 8,616 s each on 4 vCPUs (AMD EPYC).", "r²SCAN+rVV10 relaxation in VASP, 6 runs (99 to 102 atoms): 888 to 2,332 s each on 16 vCPUs (AMD EPYC, Intel Xeon).", "r²SCAN response to a field in VASP, 4 runs (99 to 102 atoms): 1,654 to 2,892 s each on 16 vCPUs (AMD EPYC).", "r²SCAN response to a field in VASP (again, by damped steps, as the Born charges had missed their sum rule), 3 runs (99 to 102 atoms): 1,359 to 2,793 s each on 16 vCPUs (AMD EPYC, Intel Xeon).", "r²SCAN+rVV10 force constants in VASP, 4 runs (99 to 102 atoms): 1,002 to 2,039 s each on 16 vCPUs (AMD EPYC, Intel Xeon).", "r²SCAN+rVV10 elastic constants in VASP, 6 runs (99 to 102 atoms): 1,692 to 3,049 s each on 16 vCPUs (AMD EPYC, Intel Xeon).", "HSE06 levels in VASP, 4 runs (99 to 102 atoms): 157 to 236 s each on 16 vCPUs (AMD EPYC, Intel Xeon).", "r²SCAN optical spectrum in VASP, 4 runs (99 to 102 atoms): 558 to 905 s each on 16 vCPUs (AMD EPYC, Intel Xeon)."]}